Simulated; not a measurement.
{"formula": "Ag3TcCl8", "space_group": "C222", "property": "orbital make-up of the electronic states", "method": {"name": "r²SCAN+rVV10, with Löwdin's projections of the states", "program": "our DFT code", "known_error": "In our tests on 61 crystals, our DFT code and VASP agreed within 0.05 eV on a centre and 1 point on a share nine times in ten, but another choice of orbitals often changes a share by 10 to 60% of itself, and typically moves a centre by 0.1 eV, or by 0.3 for an early metal's d and 0.7 for a metal's p."}, "notes": ["Our DFT code projects the states on free atoms' orbitals, made orthogonal by Löwdin's method, and our own script averages over energy, so counts and shares are approximate.", "A shell's centre is the mean energy of the middle 80% of its filled states, over all its element's atoms, and its marks are the means around their 10% and 90% points. Its count includes its share of the bonds, so a formally empty shell has one too.", "Energies are from the Fermi level, and states are counted down to −12 eV, or −17 for Cl 3p. A shell may have gaps between its marks, so its centre is a mean and needn't be a level. Weight in a distant band can pull a mark far out, and the centre too.", "Densities of states are of both spins, and are converged to about 5%, except beside narrow peaks and in dips. Those at the Fermi level are averaged over about 0.1 eV, so beside a steep edge they take in its tail.", "The rest of the states lies in shells that aren't named, such as most elements' outer s, or in no orbital, as between the atoms. Most metals' empty p shells aren't projected on, so their neighbours' counts and shares take in part of that weight.", "The remaining notes are on the crystal's structure and ground state.", "Without a U, r²SCAN+rVV10 can turn an insulating oxide or halide with moments into a metal.", "r²SCAN+rVV10 can give a metal moments that are too large, or that the real one lacks, and can choose the wrong order."], "caution": "The crystal's structure or ground state is in some doubt; see the notes after the results.", "structure": {"cell": {"a": 6.973, "b": 10.848, "c": 7.713}, "sites": [["Ag", "2a", 0, 0, 0], ["Ag", "4k", 0.25, 0.25, 0.762], ["Tc", "2d", 0, 0, 0.5], ["Cl", "4g", 0, 0.2312, 0], ["Cl", "4h", 0, 0.2197, 0.5], ["Cl", "8l", 0.242, -0.0034, 0.7126]], "relaxed_in": "r²SCAN+rVV10", "starting_structure": "a calculated one from the Alexandria database"}, "values": {"filled_shells": {"Ag 4d": {"electrons_per_atom": 9.8, "centre_eV": -2.56, "lower_mark_eV": -4.3, "upper_mark_eV": -0.9}, "Tc 4d": {"electrons_per_atom": 5.1, "centre_eV": -3.67, "lower_mark_eV": -5.3, "upper_mark_eV": -1.0}, "Cl 3p": {"electrons_per_atom": 5.4, "centre_eV": -3.1, "lower_mark_eV": -5.0, "upper_mark_eV": -1.0}}, "states_at_the_fermi_level_per_eV_per_atom": 0.48, "mean_states_per_eV_per_atom_in_ranges_from_the_fermi_level": {"−1.5 to 0 eV": 0.85, "−0.3 to 0 eV": 0.54, "0 to 0.3 eV": 0.22, "0 to 1.5 eV": 0.22}, "shares_at_the_fermi_level_percent": {"Cl 3p": 53, "Ag 4d": 40, "Tc 4d": 5, "the rest": 2}, "states_at_the_fermi_level_per_eV_per_atom_of_its_element": {"Ag 4d": 0.77, "Tc 4d": 0.28, "Cl 3p": 0.38}}, "ground_state": {"method": "r²SCAN+rVV10", "program": "our DFT code", "energy_above_hull_meV_per_atom": 22, "magnetic_order": "ferromagnetic", "kind_of_order_is_decided_in_this_method": false}, "notes_on_the_results": {"notes": ["Within 1.5 eV of the Fermi level the density of states, per eV and atom and averaged over about 0.1 eV, is highest (1.35) at −1.35 eV. Unaveraged, it is under 0.002, as in a gap or a very light band, from about +0.63 to +0.88 eV.", "The remaining notes are on the crystal's structure and ground state.", "The magnetic order is undecided, since the lowest states are too close to rank with confidence."]}, "run_times": {"this_property": ["Our DFT code, r²SCAN+rVV10 single point with density of states (12 atoms, 180 k-points, 1,089-point k-mesh for the density of states, spin-polarised): 2.7 min on 16 vCPUs (Intel Xeon)."]}}